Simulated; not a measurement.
{"conductor": "RuAl (CsCl type)", "boundary": "Σ3 (111)[1-10] symmetric tilt boundary", "disorientation_deg": 60.0, "guest": "Si in place of Al", "series": ["The resistance that guests add to the Σ3 (111)[1-10] symmetric tilt boundary of RuAl (CsCl type)", "The resistance that Si adds to conductors' grain boundaries"], "method": "Landauer transmission at zero bias between two semi-infinite perfect crystals, from plane-wave PAW DFT in our DFT code, in r²SCAN, PBEsol and LAK (the meta-GGA of Lebeda, Aschebrock and Kümmel), all on one structure. The junction's potential comes from a slab of 55 atoms, with about 15 Å or more of each crystal, k-points that span 38 Å or more, a Gaussian smearing of 0.1 eV and no search for lower electronic states. Each crystal's potential comes from a bulk run of its own. The plane waves fade out smoothly around 450 eV in r²SCAN, 360 eV in PBEsol and 570 eV in LAK. The conductance per area, G, is averaged over the electrons' energies at 300 K, with the atoms at rest, and is summed over 1,319 inequivalent k-points in r²SCAN, which the program refined. With G₁ and G₂ the perfect crystals' ballistic conductances, the specific resistance is 1/G − (1/G₁ + 1/G₂)/2, a formula that takes the arriving electrons' directions to be randomised. 1 fΩ m² is 10⁻¹⁵ Ω m². Those sizes and methods are of the cell with 6.49 guests per nm². The clean boundary has the same cutoffs, in its own repeat.", "structure_found_by": "The clean boundary is flat, ordered and at 0 K. 1,140 trials on interatomic potentials, ranked by the learned potential PET-MAD, proposed its forms, at the crystal's own composition. r²SCAN relaxed the best in a periodic bicrystal, whose boundaries are about 12 Å apart, and this is the lowest that ended soundly, or the simplest that ties with it. It was then set between two perfect crystals at r²SCAN's lattice, which were held at the offset of that bicrystal's grains, and r²SCAN relaxed the 19 Å between them again, in a slab with about 7 Å or more of each. At 1.62 guests per nm², a learned potential proposed the guest's sites, r²SCAN relaxed 2 of them, and the lowest sound one was taken. Each denser cell starts from that site in a smaller repeat, with no new search, so it needn't be the lowest form at its coverage, and whether it would form wasn't calculated. Every cell was relaxed as a bicrystal with guests at one of its two boundaries, whose grains could part and slide, and then between perfect crystals as the clean one was. The guests are an ordered array, and not a random one. The dilute guest had no moment over 0.1 μB, so no cell has spin.", "tests": "On 15 ordered grain boundaries in 11 conductors, 25 Å of each crystal in the slab changed the resistance by at most 0.5%. Relaxing a region about 10 Å thicker around each of those boundaries changed its resistance by at most 2%. As a second code, SIESTA with TBtrans repeated 200 of our smaller ordered boundaries in PBEsol, on the same structures and by the same formula. Of those, 95 had a guest, and 183 were drawn at random. It gave no result on 2 more. Our DFT code's whole resistance differed from SIESTA's by a median 1.3%, and by at most 20%. In seven null tests, in which the guest was the host's own atom in a shaken supercell, the resistance came within 1.5% of the clean boundary's, and our margin for a real change is twice that. Without the refined run, what the guests add in the main method moved by a median 0.2% of the clean boundary's resistance, and by at most 3%, in 51 cells of 19 cases. A null test at copper's coherent twin was then 3.6% off, so without that run the margin is 7% at a boundary that reflects under a tenth.", "lab_check": "We found no usable measurement of what a known amount of an impurity adds to a boundary's resistance. On elemental metals' clean boundaries this method missed its lab check, as in earlier studies, since real polycrystals resisted up to several times as much.", "the_dilute_site": {"about": "In r²SCAN, PBEsol and RPBE, on r²SCAN's structures, scaled to each method's lattice, at a fixed length and at 0 K. A negative energy favours the boundary over the guest's lowest such site in the bulk. In 20 tests, twice the area moved such an energy by about 0.04 eV on average (3 to 6% of the mean size), and by 0.2 eV at most. The lab check above isn't of these energies.", "sort": "in place of Al", "distance_from_the_boundary's_plane_A": 2.06, "segregation_energy_eV": {"r²SCAN": 0.06, "PBEsol": 0.09, "RPBE": 0.05}}, "by_coverage": [{"guests_per_nm2": 1.62, "guests'_spacing_along_their_rows_and_between_those_A": [8.4, 7.3], "doubts": ["Some of these results are doubtful; see the notes after them."], "results": {"r²SCAN": {"specific_resistance_fOhm_m2": 1.44, "conductance_per_fOhm_m2": 0.4619, "perfect_crystal's_ballistic_conductance_per_fOhm_m2": 1.39, "percent_of_channels_reflected": 66.7, "program's_estimate_of_the_k_sum's_error_in_the_conductance_percent": 0.7}, "PBEsol": {"specific_resistance_fOhm_m2": 1.45, "conductance_per_fOhm_m2": 0.4601, "perfect_crystal's_ballistic_conductance_per_fOhm_m2": 1.38, "percent_of_channels_reflected": 66.7, "program's_estimate_of_the_k_sum's_error_in_the_conductance_percent": 0.6}, "LAK": {"specific_resistance_fOhm_m2": 1.45, "conductance_per_fOhm_m2": 0.4597, "perfect_crystal's_ballistic_conductance_per_fOhm_m2": 1.39, "percent_of_channels_reflected": 66.8, "program's_estimate_of_the_k_sum's_error_in_the_conductance_percent": 0.8}}, "clean_boundary's_specific_resistance_fOhm_m2": {"r²SCAN": 1.5, "PBEsol": 1.5, "LAK": 1.53}, "added_resistance_fOhm_m2": {"r²SCAN": -0.06, "PBEsol": -0.05, "LAK": -0.07}, "added_as_percent_of_the_clean": {"r²SCAN": -4, "PBEsol": -3, "LAK": -5}, "agreement": "All 3 methods with a value have it lower the resistance, by 3% to 5%.", "in_r²SCAN": {"guest's_neighbours_within_1.25_times_its_shortest_bonds_A": {"Ru": [2.4, 2.46, 2.46, 2.46, 2.51, 2.51, 2.51], "Al": [3.0, 3.0, 3.0]}, "widening_over_the_clean_boundary_A": 0.0, "grains'_slide_from_the_start_A": 0.0, "largest_change_in_a_distance_under_3.5_A_from_the_start_A": 0.01, "guest's_Bader_charge_e": 0.63}, "notes_on_the_results": {"doubts": ["In r²SCAN and PBEsol and LAK this cell or the clean one lacks the second, refined self-consistent run, so their difference is less sure."]}}, {"guests_per_nm2": 3.24, "guests'_spacing_along_their_rows_and_between_those_A": [4.2, 7.3], "doubts": ["Some of these results are doubtful; see the notes after them."], "results": {"r²SCAN": {"specific_resistance_fOhm_m2": 1.4, "conductance_per_fOhm_m2": 0.4715, "perfect_crystal's_ballistic_conductance_per_fOhm_m2": 1.39, "percent_of_channels_reflected": 66.0, "program's_estimate_of_the_k_sum's_error_in_the_conductance_percent": 0.7}, "PBEsol": {"specific_resistance_fOhm_m2": 1.42, "conductance_per_fOhm_m2": 0.4674, "perfect_crystal's_ballistic_conductance_per_fOhm_m2": 1.38, "percent_of_channels_reflected": 66.2, "program's_estimate_of_the_k_sum's_error_in_the_conductance_percent": 0.7}, "LAK": {"specific_resistance_fOhm_m2": 1.41, "conductance_per_fOhm_m2": 0.4693, "perfect_crystal's_ballistic_conductance_per_fOhm_m2": 1.39, "percent_of_channels_reflected": 66.2, "program's_estimate_of_the_k_sum's_error_in_the_conductance_percent": 0.7}}, "clean_boundary's_specific_resistance_fOhm_m2": {"r²SCAN": 1.5, "PBEsol": 1.5, "LAK": 1.53}, "added_resistance_fOhm_m2": {"r²SCAN": -0.1, "PBEsol": -0.08, "LAK": -0.12}, "added_as_percent_of_the_clean": {"r²SCAN": -7, "PBEsol": -5, "LAK": -8}, "agreement": "All 3 methods with a value have it lower the resistance, by 5% to 8%.", "in_r²SCAN": {"guest's_neighbours_within_1.25_times_its_shortest_bonds_A": {"Ru": [2.4, 2.46, 2.48, 2.48, 2.5, 2.55, 2.55], "Al": [2.99, 3.01, 3.01]}, "widening_over_the_clean_boundary_A": 0.0, "grains'_slide_from_the_start_A": 0.01, "largest_change_in_a_distance_under_3.5_A_from_the_start_A": 0.06, "guest's_Bader_charge_e": 0.61}, "notes_on_the_results": {"doubts": ["In r²SCAN and PBEsol and LAK this cell or the clean one lacks the second, refined self-consistent run, so their difference is less sure."]}}, {"guests_per_nm2": 6.49, "guests'_spacing_along_their_rows_and_between_those_A": [4.2, 3.7], "doubts": ["Some of these results are doubtful; see the notes after them."], "results": {"r²SCAN": {"specific_resistance_fOhm_m2": 1.53, "conductance_per_fOhm_m2": 0.4436, "perfect_crystal's_ballistic_conductance_per_fOhm_m2": 1.39, "percent_of_channels_reflected": 68.0, "program's_estimate_of_the_k_sum's_error_in_the_conductance_percent": 0.6}, "PBEsol": {"specific_resistance_fOhm_m2": 1.54, "conductance_per_fOhm_m2": 0.4421, "perfect_crystal's_ballistic_conductance_per_fOhm_m2": 1.38, "percent_of_channels_reflected": 68.1, "program's_estimate_of_the_k_sum's_error_in_the_conductance_percent": 0.7}, "LAK": {"specific_resistance_fOhm_m2": 1.56, "conductance_per_fOhm_m2": 0.4387, "perfect_crystal's_ballistic_conductance_per_fOhm_m2": 1.39, "percent_of_channels_reflected": 68.4, "program's_estimate_of_the_k_sum's_error_in_the_conductance_percent": 0.7}}, "clean_boundary's_specific_resistance_fOhm_m2": {"r²SCAN": 1.5, "PBEsol": 1.5, "LAK": 1.53}, "added_resistance_fOhm_m2": {"r²SCAN": 0.03, "PBEsol": 0.04, "LAK": 0.03}, "added_as_percent_of_the_clean": {"r²SCAN": 2, "PBEsol": 3, "LAK": 2}, "agreement": "The change is within our margin of 3% in every method.", "in_r²SCAN": {"guest's_neighbours_within_1.25_times_its_shortest_bonds_A": {"Ru": [2.4, 2.5, 2.5, 2.5, 2.57, 2.57, 2.57], "Al": [3.01, 3.01, 3.01]}, "widening_over_the_clean_boundary_A": 0.01, "grains'_slide_from_the_start_A": 0.01, "largest_change_in_a_distance_under_3.5_A_from_the_start_A": 0.08, "guest's_Bader_charge_e": 0.58}, "notes_on_the_results": {"doubts": ["In r²SCAN and PBEsol and LAK this cell or the clean one lacks the second, refined self-consistent run, so their difference is less sure."]}}], "the_boundary": {"about": "In r²SCAN, for the clean boundary in the periodic bicrystal. A bond joins unlike atoms within 3.23 Å. An atom is disturbed if its neighbours lie, as a root mean square, over a tenth of the shortest bond from their places in either grain.", "lattice_constants_A": [2.983, 2.983, 2.983], "energy_J_m2": 1.557, "excess_volume_A3_per_A2": 0.43, "repeat's_area_A2": 15.4, "the_boundary's_plane_is": "a mirror", "disturbed_atoms_per_nm2": 32.4, "net_bonds_missing_per_nm2": 13.0, "shortest_distances_A": {"bicrystal": {"Al–Al": 2.92, "Al–Ru": 2.49, "Ru–Ru": 2.32}, "bulk": {"Al–Al": 2.98, "Al–Ru": 2.58, "Ru–Ru": 2.98}}}, "structure_at_6.49_guests_per_nm2": {"guest's_place_among_the_atoms_between_counted_from_0": 8, "repeat_in_the_plane_A": [[4.2186, 0.0, 0.0], [2.1093, 3.6535, 0.0]], "lower_crystal": {"fills_the_heights_below_A": 3.223, "vectors_A": [[-2.1093, 3.6535, 0.0], [-4.2186, 0.0, 0.0], [-2.1093, 1.2178, 1.7223]], "atoms_A": [["Ru", 2.107, 0.003, 6.237], ["Al", 2.107, 0.003, 8.82]]}, "atoms_between_A": [["Al", 2.107, 0.003, 3.648], ["Ru", 2.107, 2.439, 4.513], ["Al", 4.216, 1.221, 5.391], ["Ru", 2.107, 0.004, 6.23], ["Al", 2.107, 2.44, 7.114], ["Ru", 4.217, 1.222, 8.053], ["Al", 2.107, 0.004, 8.684], ["Ru", 2.107, 2.44, 9.901], ["Si", 4.217, 1.222, 10.456], ["Ru", 2.108, 0.005, 11.262], ["Al", 2.108, 2.441, 12.556], ["Ru", 2.108, 0.005, 13.609], ["Al", 4.218, 1.223, 14.443], ["Ru", 2.108, 2.441, 15.149], ["Al", 2.109, 0.005, 16.214], ["Ru", 4.218, 1.223, 16.982], ["Al", 2.109, 2.441, 17.83], ["Ru", 2.109, 0.005, 18.735], ["Al", 4.218, 1.223, 19.569], ["Ru", 2.109, 2.44, 20.441], ["Al", 2.109, 0.005, 21.312]], "upper_crystal": {"fills_the_heights_above_A": 21.734, "vectors_A": [[2.1093, -3.6535, 0.0], [4.2186, 0.0, 0.0], [2.1093, -1.2178, 1.7223]], "atoms_A": [["Ru", 2.109, 0.004, 18.72], ["Al", 2.109, 0.004, 21.303]]}}, "notes_on_the_results": {"doubts": ["In r²SCAN the guest hardly binds to this boundary, if at all, so it wouldn't gather there. Its site lies 2.1 Å from the plane."]}, "run_times": ["r²SCAN relaxation between two leads, in our DFT code, 2 runs (37 atoms): 12 to 140 s each on 16 vCPUs (AMD EPYC, AMD EPYC 9755).", "r²SCAN relaxation of a bicrystal and its third vector, in our DFT code, 2 runs (112 atoms): 30 to 126 s each on 32 vCPUs (AMD EPYC 9755, Intel Xeon).", "r²SCAN relaxation between two leads, in our DFT code, 2 runs (74 to 148 atoms): 58 to 123 s each on 32 vCPUs (AMD EPYC).", "r²SCAN transmission in our DFT code, 2 runs (110 to 220 atoms): 666 to 2,558 s each on 32 vCPUs (AMD EPYC).", "PBEsol transmission in our DFT code, 2 runs (110 to 220 atoms): 1,490 to 3,438 s each on 32 vCPUs (Intel Xeon).", "LAK transmission in our DFT code, 2 runs (110 to 220 atoms): 1,170 to 5,180 s each on 32 vCPUs (Intel Xeon).", "r²SCAN transmission in our DFT code, 2 runs (55 atoms): 186 to 971 s each on 16 vCPUs (AMD EPYC, Intel Xeon).", "PBEsol transmission in our DFT code, 2 runs (55 atoms): 139 to 912 s each on 16 vCPUs (Intel Xeon 6975P-C).", "LAK transmission in our DFT code, 2 runs (55 atoms): 338 to 781 s each on 16 vCPUs (AMD EPYC, Intel Xeon).", "r²SCAN relaxation of a bicrystal and its third vector, in our DFT code, 4 runs (28 to 56 atoms): 13 to 62 s each on 16 vCPUs (Intel Xeon)."]}